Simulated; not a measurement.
{"formula": "Nd2Co3Ga9", "space_group": "Cmcm", "property": "relaxed structure and formation energy", "method": {"name": "r²SCAN", "program": "our DFT code", "known_error": "On compounds of trivalent lanthanides with 4f in the core in our tests, it missed measured volumes by 1.5% and five formation enthalpies by 0.1 eV per atom on average. Its competing phases and elements may have used any of our builds. Put on one zero, their energies agreed within 0.13 meV per atom in nine of ten, but about one magnetic run in fifty ended in another state."}, "notes": ["A learned potential took the relaxation's first steps, and DFT finished it. No distortion of lower symmetry was looked for, except any that an order of spins or orbitals brings, so the crystal may be unstable against one.", "The hull is built from a list of measured and predicted phases of these elements, in the same method. Most of those were relaxed by a learned potential and then loosely by DFT, which in a few left the potential's cell as it was.", "The states at the Fermi level are averaged over about 0.1 eV.", "A label such as Co1 counts that element's sites, in the structure's order.", "The formation energy is relative to double hcp Nd, ferromagnetic fcc Co (lower in r²SCAN than its usual form) and α-Ga.", "Our list of phases has no other structure of this formula, so none was compared.", "Nd is calculated as trivalent, with its 4f electrons held in the core, so their moment and levels are left out. Its PAW file is pslibrary's, regenerated with an added f projector that was set by agreement with VASP.", "Holding 4f in the core leaves false steps in formation energy from one lanthanide to the next. The energy above the hull mostly cancels these steps. r²SCAN puts the magnetic metals Cr, Fe and Co too low in energy beside many of their compounds, so one that has been made can seem unstable, most of all where that element is among its competing phases. In our tests, the formation energies of CoSb, Co₂P, Zr₂Co, HfCo₂, FeGe, FeSi and Cr₃Si lay about 0.1 to 0.2 eV per atom above measured ones, but those of Pt's alloys with Cr or Fe (CrPt₃, FePt, FePt₃ and Fe₃Pt) lay about as far below. A frozen 4f shell overstates the lanthanides' contraction."], "values": {"formation_energy_eV_per_atom": -0.433, "energy_above_hull_meV_per_atom": 30, "band_gap_eV": 0.0, "states_at_fermi_level_per_eV_per_atom": 0.4, "unenhanced_sommerfeld_coefficient_mJ_per_K2_per_mol_of_atoms": 0.94, "density_g_per_cm3": 8.09, "volume_Å3_per_atom": 16.02, "magnetic_order_without_4f_moments": "none", "dimensions_of_bonding": 3, "is_polar": false, "nearest_neighbours_Å": {"Co–Ga": 2.52, "Nd–Ga": 3.0}, "neighbours": {"Nd": "11 Ga at 3.00 to 3.08 Å", "Co1 and Co2": "8 Ga at 2.52 to 2.57 Å", "Ga1 and Ga3": "2 Co at 2.56 to 2.57 Å, 6 Ga at 2.65 to 2.82 Å and 2 Nd at 3.00 to 3.04 Å", "Ga2": "3 Co (2 at 2.53 and 1 at 2.54 Å), 5 Ga (1 at 2.62, 2 at 2.70 and 2 at 2.82 Å) and 2 Nd at 3.08 Å", "Ga4": "3 Co (1 at 2.52 and 2 at 2.53 Å), 5 Ga at 2.70 to 2.82 Å and 3 Nd (2 at 3.03 and 1 at 3.04 Å)"}, "shortest_distances_of_other_pairs_Å": {"Nd–Co": 3.41}, "lowest_mixture_of_other_formulas": [{"formula": "CoGa2", "space_group": "P4/mmm", "share_of_atoms": 0.429, "formation_energy_eV_per_atom": -0.204, "structure_is_by_analogy": true}, {"formula": "NdGa2", "space_group": "P6/mmm", "share_of_atoms": 0.429, "formation_energy_eV_per_atom": -0.815, "structure_is_from": "the Materials Project"}, {"formula": "CoGa", "space_group": "Pm-3m", "share_of_atoms": 0.143, "formation_energy_eV_per_atom": -0.189, "structure_is_from": "the Materials Project"}], "energy_above_that_mixture_meV_per_atom": 30}, "structure": {"cell": {"a": 12.72, "b": 7.385, "c": 9.548}, "sites": [["Nd", "8g", 0.1649, 0.1673, 0.25], ["Co", "4a", 0, 0, 0], ["Co", "8e", 0.3298, 0, 0], ["Ga", "4c", 0, 0.8735, 0.25], ["Ga", "8f", 0, 0.3371, 0.0542], ["Ga", "8g", 0.1042, 0.5601, 0.25], ["Ga", "16h", 0.1647, 0.1692, 0.568]], "relaxed_in": "r²SCAN", "before_relaxation": {"source": "a calculated one from the Materials Project", "space_group": "Cmcm", "cell": {"a": 12.702, "b": 7.387, "c": 9.549}, "sites": [["Nd", "8g", 0.1647, 0.167, 0.25], ["Co", "4a", 0, 0, 0], ["Co", "8e", 0.3298, 0, 0], ["Ga", "4c", 0, 0.873, 0.25], ["Ga", "8f", 0, 0.3368, 0.054], ["Ga", "8g", 0.1042, 0.5597, 0.25], ["Ga", "16h", 0.1649, 0.1694, 0.5679]]}}, "notes_on_the_results": {"notes": ["The relaxed crystal is itself among the listed phases, one from the Materials Project, and the Materials Project or the COD lists a sample in its space group.", "No lower state came from starting with parallel or opposed spins."]}, "run_times": {"relaxation_and_ground_state": ["The learned potential PET-OMat, first guess at the structure, which DFT may not use (28 atoms): 9 s on 4 vCPUs (AMD EPYC).", "Our DFT code, r²SCAN single point (28 atoms, 3×3×3 k-mesh, spin-polarised): 39 s on 4 vCPUs (AMD EPYC).", "Our DFT code, r²SCAN single point, 10 runs: from 12 s (28 atoms, 96 k-points, light settings) to 79 s (56 atoms, 48 k-points, spin-polarised, light settings) on 16 vCPUs, summing to 5.5 min.", "Our DFT code, r²SCAN relaxation (28 atoms, 96 k-points, 5 steps): 28 s on 16 vCPUs (AMD EPYC).", "Our DFT code, r²SCAN single point with band energies (28 atoms, 96 k-points, bands at 106 k-points): 36 s on 16 vCPUs (AMD EPYC).", "Together these used 1.8 vCPU-hours."]}}